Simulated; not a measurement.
{"formula": "Zr2CoAg", "space_group": "P4/mmm", "property": "magnetic ground state among collinear orders", "method": {"name": "r²SCAN", "program": "dft", "known_error": "On metals of V to Ni other than oxides and halides in our tests, it told rightly whether a magnet has a net moment or is an antiferromagnet in 82 of 96, made strong magnets' net moments 14% too large on average, and gave moments to 13 of 22 that have no magnetic order. Its competing phases and elements may have used any of our builds. Put on one zero, their energies agreed within 0.13 meV per atom in nine of ten, but about one magnetic run in fifty ended in another state."}, "notes": ["The moments are spins alone, and a site's is that within a sphere whose radius is about 0.4 of its atom's shortest bond.", "r²SCAN puts the magnetic metals Cr, Fe and Co too low in energy beside many of their compounds, so one that has been made can seem unstable, most of all where that element is among its competing phases.", "Plain r²SCAN's moments in the antiferromagnetic metals that we tested were about right where the measured ones are large, but 1 to 2 μB too high where those are about 2 μB or less. Plain r²SCAN also gives moments, small or large, to many metals that have no magnetic order."], "caution": "Some of these results are doubtful; see the notes after them.", "values": {"magnetic_order": "antiferromagnetic", "kind_of_order_is_decided_in_this_method": false, "net_moment_μB_per_formula_unit": 0.0, "site_moments_μB": {"Co": [1.58, -1.58]}, "list_of_orders": [{"order": "parallel spins", "energy_meV_per_magnetic_atom": 0}, {"order": "the ground state's order (spins opposed in none of the Co–Co pairs at 3.13 Å and all at 7.44 Å)", "energy_meV_per_magnetic_atom": 7.7}, {"order": "spins opposed in half of the Co–Co pairs at 3.13 Å and all at 7.44 Å", "energy_meV_per_magnetic_atom": 21}, {"order": "spins opposed in half of the Co–Co pairs at 3.13 Å and none at 7.44 Å", "energy_meV_per_magnetic_atom": 22}, {"order": "spins opposed in all of the Co–Co pairs at 3.13 Å and none at 7.44 Å", "energy_meV_per_magnetic_atom": 44}]}, "structure": {"cell": {"a": 3.175, "c": 7.262}, "sites": [["Zr", "2g", 0, 0, 0.2224], ["Co", "1c", 0.5, 0.5, 0], ["Ag", "1d", 0.5, 0.5, 0.5]], "relaxed_in": "r²SCAN", "starting_structure": "a calculated one from the Alexandria database"}, "ground_state": {"method": "r²SCAN", "program": "dft", "energy_above_hull_meV_per_atom": 80}, "notes_on_the_results": {"notes": ["By their coarse meshes of k-points, the list's energies can be several meV off.", "The crystal's relaxation began in space group P2/m with 4 atoms in the primitive cell, and ended within 0.03 Å of the higher symmetry of space group P4/mmm.", "The magnetic order is undecided, since the lowest states are too close to rank with confidence. One of them has a net moment of 1.5 μB per formula unit, and the values are for another. Spins are parallel out to 7.10 Å, and opposed in all of the Co–Co pairs at 7.26 Å and in all at 7.93 Å. The spins form alternating (001) layers, 7.3 Å apart.", "This is the lowest state found from nine collinear starts. The list's distances and energies, per Co, are from rougher runs with fewer k-points, on the structure relaxed from parallel spins. With the two compared states relaxed and with the full k-points, this state lies 0.9 meV per Co below parallel spins. The list leaves out further states, from +23 up."]}}